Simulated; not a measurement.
{"formula": "CaBr2·6H2O", "space_group": "P321", "property": "point defect", "of": {"defect": "O vacancy", "site_is_one_of": [["O", "3e", 0.3015, 0, 0], ["O", "3f", 0.7952, 0, 0.5]]}, "method": {"name": "DD-RSH-CAM supercell at one k-point, with the atoms held where r²SCAN+rVV10 left them after a search in PBEsol, and corrected for its size", "program": "VASP 6.6.1, with our DFT code for the band gap and the permittivities, and pydefect 0.10.1 for the correction", "known_error": "Seven anion vacancies' levels were 0.2 eV from measured ones on average."}, "notes": ["Charges from +2 to 0 were calculated, in a supercell of 126 atoms whose images lie 11.2 Å apart. There, at one mean-value k-point, away from Γ, VASP relaxed seven defect structures with PBEsol, and then, with r²SCAN+rVV10, the best at each charge that the defect held. A relaxation stops, often at its first step in the second functional, once it is predicted to gain under 4 meV more in the first or 8 meV in the second, and that gain is counted. One that runs out of steps may have up to 50 meV left. The size correction (after Kumagai and Oba) uses a static permittivity of 5.4 to 9.3 by axis.", "In our tests on nine oxides of Zn, Cd or main-group metals, DD-RSH-CAM's gap was always wider than the measured one, by 0.7 eV on average. So this gap may be too wide, and levels may lie nearer one edge or both than is given.", "The remaining notes are on the crystal's structure and ground state.", "The gap in r²SCAN+rVV10 is typically 20 to 30% too narrow, by our tests."], "caution": "Some of these results are doubtful; see the notes after them.", "structure": {"cell": {"a": 8.053, "c": 3.903}, "sites": [["Ca", "1a", 0, 0, 0], ["O", "3e", 0.3015, 0, 0], ["O", "3f", 0.7952, 0, 0.5], ["H", "6g", 0.0968, 0.4229, 0.0984], ["H", "6g", 0.1097, 0.7759, 0.5286], ["Br", "2d", "1/3", "2/3", 0.4447]], "relaxed_in": "r²SCAN+rVV10", "starting_structure": "a measured one from the Crystallography Open Database"}, "values": {"host_band_gap_eV": 7.51, "stable_charges": [0], "further_charges_may_be_stable": true, "transition_levels": []}, "ground_state": {"method": "r²SCAN+rVV10", "program": "our DFT code", "energy_above_hull_meV_per_atom": 0, "magnetic_order": "none"}, "notes_on_the_results": {"notes": ["VASP then ran DD-RSH-CAM on one of the defect's structures and on the perfect cell, with the atoms held. Those are the states that were stable in r²SCAN or might become so, and the hybrid hasn't tested any other charge. The valence-band top is the perfect cell's highest level, moved by r²SCAN's step from its k-point to the true top, and the gap of 7.5 eV is DD-RSH-CAM's by our DFT code. DD-RSH-CAM's share of exact exchange falls from 100% at short range to 39% at long range, which is the inverse of the crystal's electronic permittivity, and is half way between at 0.4 Å.", "The defect is neutral at every Fermi level, with no level found in the gap. No positive state was found to be stable in the gap. No negative state was found to be stable in the gap.", "Counting from the valence-band top, the study from r²SCAN+rVV10's energies, in HSE06's gap of 5.4 eV, has no level in the gap.", "At a charge of 0, its 2 nearest H (at first 0.98 Å away) move about 0.55 Å inwards.", "At a charge of 0, DD-RSH-CAM leaves a force of 0.7 eV/Å, net of any in the perfect cell, on an atom, so that state might gain up to some tenths of an eV by relaxing.", "It didn't settle on every site, so a lower one may have been missed. No run was made at a negative charge, since the search stops where PBEsol shows no level of the defect's own for more electrons, so such a state isn't ruled out.", "The remaining notes are on the crystal's structure and ground state.", "Its volume ends 5% smaller than in the measured structure from which it began. The calculation leaves out thermal and zero-point expansion."]}, "run_times": {"this_property": ["Our DFT code, r²SCAN DFPT permittivity and Born charges with their ground state (21 atoms, 45 k-points, further k-points of its own for the field's response): 13 s on 16 vCPUs (Intel Xeon).", "Our DFT code, RPA@r²SCAN dielectric matrix at one q-point with its ground state (21 atoms, 2 k-points, 914 empty bands, 150 eV screening cutoff): 17 s on 16 vCPUs (AMD EPYC).", "Our DFT code, DD-RSH-CAM single point (21 atoms, 36 k-points): 31 s on 16 vCPUs (AMD EPYC).", "Our DFT code, r²SCAN single point, 2 runs (21 atoms): 8 s (45 k-points) and 10 s (250 k-points) on 4 vCPUs (AMD EPYC).", "Our DFT code, r²SCAN single point with band energies (21 atoms, 45 k-points, bands at 71 k-points): 7 s on 16 vCPUs (AMD EPYC).", "Our DFT code, r²SCAN single point with band energies (21 atoms, 45 k-points, bands at 4 k-points): 9 s on 4 vCPUs (AMD EPYC).", "Our DFT code, HSE06 single point (21 atoms, 36 k-points): 20 s on 16 vCPUs (Intel Xeon).", "Our DFT code, r²SCAN single point with band energies (21 atoms, 128 k-points, bands at 4 k-points): 12 s on 4 vCPUs (AMD EPYC).", "Our DFT code, r²SCAN DFPT Γ-point phonons, permittivity and Born charges with their ground state (21 atoms, 45 k-points, further k-points of its own for the field's response): 29 s on 16 vCPUs (AMD EPYC).", "pydefect, finite-size charge corrections, 3 runs: 2 s each on 4 vCPUs, summing to 6 s.", "Its runs, timed or not, include those on the perfect crystal, and the semilocal search for the defect's structures."]}}